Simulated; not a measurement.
{"formula": "TlF", "space_group": "Pbcm", "property": "spin–orbit splittings at the band edges", "method": {"name": "r²SCAN with spin–orbit coupling", "program": "dft", "known_error": "In our tests on 11 semiconductors with no atom heavier than tellurium, r²SCAN's split-off energies were typically 5% under the measured ones (in Carrier and Wei, arXiv:cond-mat/0403409), while its gaps are usually too narrow, and its spin splittings have had only one test against measurement (Sakano et al., arXiv:1205.3005)."}, "notes": ["The bands, and so the gap, were made self-consistent with spin–orbit coupling, with no atom moved.", "The crystal has an inversion, which with time reversal keeps every level twofold, so no band's spins are split.", "Coordinates of k are in the reciprocal axes of the conventional cell.", "The remaining notes are on the crystal's structure and ground state.", "Without spin–orbit coupling, the gap in r²SCAN+rVV10 of a halide of Tl or Pb is typically about 10% too narrow.", "With spin–orbit coupling a gap in r²SCAN+rVV10 is usually too narrow, so it needn't be nearer the real one than the gap without."], "structure": {"cell": {"a": 6.051, "b": 5.384, "c": 5.022}, "sites": [["Tl", "4d", 0.2384, 0.0132, 0.25], ["F", "4d", 0.3637, 0.5689, 0.25]], "relaxed_in": "r²SCAN+rVV10", "starting_structure": "a measured one from the Crystallography Open Database"}, "values": {"r²SCAN_gap_without_the_coupling_eV": 3.16, "r²SCAN_gap_with_the_coupling_eV": 3.0, "valence_top_at": "zone-boundary point k = (0, 0.5, 0)", "conduction_bottom_at": "near k = (0.5, 0.43, 0.4)", "valence_spin_splitting_meV": 0, "valence_spin_splitting_coefficient_α_eV_Å": 0, "conduction_spin_splitting_meV": 0, "conduction_spin_splitting_coefficient_α_eV_Å": 0}, "ground_state": {"method": "r²SCAN+rVV10", "program": "dft", "energy_above_hull_meV_per_atom": 0, "magnetic_order": "none"}, "notes_on_the_results": {"notes": ["Without the coupling, neither edge is a threefold level that lies clear of the other bands, so no split-off energy is given.", "The remaining notes are on the crystal's structure and ground state.", "Its volume ends 6% smaller than in the measured structure from which it began. The calculation leaves out thermal and zero-point expansion."]}, "run_times": {"this_property": ["r²SCAN single point, 2 runs (8 atoms): 6 s (54 k-points) and 8 s (240 k-points) on 4 vCPUs (AMD EPYC).", "r²SCAN single point with band energies, 5 runs (8 atoms, 54 k-points): from 6 s (bands at 38 k-points) to 11 s (bands at 95 k-points) on 4 vCPUs (AMD EPYC), summing to 37 s.", "r²SCAN+SOC single point with band energies (8 atoms, 54 k-points, with a search for the band edges over many further k-points): 8 s on 16 vCPUs (AMD EPYC).", "Together these used 5.5 vCPU-minutes."]}}